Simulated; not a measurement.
{"formula": "Sr6P3O2", "space_group": "I4/mmm", "property": "optical response and colour of a metal", "method": {"name": "r²SCAN+rVV10", "program": "dft", "known_error": "In our tests on 21 metals, its reflectance near 633 nm missed the measured one by 4 percentage points in the median, but by 19 to 28 in copper, TiN and AuAl₂, and in an earlier test by 38 in VN."}, "notes": ["The spectrum is that of independent particles, without local fields or spin–orbit coupling. The free electrons' damping isn't calculated, but taken as 0.1 eV. The transitions between bands are smeared by 0.1 eV, and their lifetimes, which would smooth peaks and dips, are left out.", "A reflectance is a flat surface's at normal incidence, and the colour is that of its mirror reflection in daylight. They and ε are means over polarisations. The film is free-standing and has that mean ε, and the sunlight is AM1.5G. The sphere is far smaller than the wavelength, and a value for a range is a mean over photon energy.", "The lowest plasmon is taken as the first energy at which ε₁ rises through zero with an ε₂ under 2, or under 5 if that zero is sharp. The strongest peak of energy loss can lie far higher."], "values": {"unscreened_plasma_energy_of_free_electrons_eV": 1.45, "least_unscreened_plasma_energy_over_polarisations_eV": 0.54, "polarisation_of_plasmon_and_onset": "across c", "lowest_plasmon_eV": 0.95, "interband_onset_eV": null, "width_of_clear_window_above_plasmon_eV": 1.47, "reflectance_percent": {"450 nm": 20, "550 nm": 15, "633 nm": 13, "650 nm": 13}, "permittivity_at_633_nm": {"ε1": 4.3, "ε2": 0.85}, "interband_ε2": {"0.5 eV": 18, "0.75 eV": 3.1, "1 eV": 5.1, "1.25 eV": 1.5, "1.5 eV": 0.46, "2 eV": 0.69, "3 eV": 1.5, "5 eV": 6.0}, "colour_CIELAB": {"L*": 46, "a*": -2, "b*": -9, "C*": 10}, "sunlight_absorbed_by_an_opaque_piece_percent": 78, "daylight_through_a_10_nm_film_percent": 89, "width_of_hyperbolic_range_eV": 0.16, "absorption_of_a_small_sphere_in_water_um2_per_um3": {"400 to 700 nm": 2.7, "700 to 1350 nm": 7.6}, "mean_interband_ε2_from_800_to_2500_nm": 4.3}, "structure": {"cell": {"a": 4.835, "c": 24.2}, "sites": [["Sr", "4e", 0, 0, 0.3006], ["Sr", "8g", 0, 0.5, 0.0826], ["P", "2a", 0, 0, 0], ["P", "4e", 0, 0, 0.1728], ["O", "4e", 0, 0, 0.3988]], "relaxed_in": "r²SCAN+rVV10", "starting_structure": "a calculated one from the Alexandria database"}, "ground_state": {"method": "r²SCAN+rVV10", "program": "dft", "energy_above_hull_meV_per_atom": 92, "magnetic_order": "none"}, "notes_on_the_results": {"notes": ["The free electrons' plasma energy is 1.45 eV (1.7 across c and 0.5 along c). The plasmon is given for light polarised across c, where the crystal conducts best. With the transitions between bands, the lowest plasmon lies at 0.95 eV, where that polarisation's ε₁ rises through zero and ε₂, with the free electrons' part, is 1.3. By axis, the lowest plasmons are: 0.95 eV across c and 1.51 eV (a zero at 0.81 eV is too damped) along c.", "Up to 8 eV, the mean ε₂ of the transitions between bands has local peaks of 0.88 at 1.9 eV, 6.6 at 3.7 eV and 6.8 at 5.2 eV. For light polarised across c, the ε₂ of the transitions between bands is already over 1 at 0.3 eV, the lowest energy that is looked at, so no onset is given. But it falls under 1 higher up. Counting only energies below 5 eV, it stays there longest from 0.96 eV, and that stretch ends at 2.42 eV. It stays under 1 from the plasmon up to 2.42 eV, which is a clear window of 1.47 eV.", "At 633 nm, depending on the polarisation, it reflects 15% across c and 9% along c, a contrast of 6 points.", "Between 0.5 and 5 eV, a small sphere of it in water absorbs with its most prominent peak at 0.76 eV, where its cross-section for each volume is 29 μm² per μm³ and ε is −2.9 + 2.0i for the polarisation that absorbs most. By 5 eV that cross-section has risen further, to 36. The sphere's plasmon needs ε₁ near −3.5 and a small ε₂.", "From 1.20 eV to 1.36 eV the crystal is hyperbolic: ε₁ is negative for one polarisation and positive for another, and in both larger in size than ε₂. The loss matters least at 1.28 eV, where ε is 2.4 + 0.55i across c and −3.7 + 2.8i along c. Its lower end is set by the negative ε₁, and just beyond it ε is −5.8 + 5.9i along c. Its upper end is set by the negative ε₁, and just beyond it ε is −1.7 + 1.8i along c."]}, "run_times": {"this_property": ["r²SCAN+rVV10 single point with independent-particle optics (11 atoms, 243 k-points, 152 bands, k·p interpolation between the k-points): 2.1 min on 4 vCPUs (Intel Xeon)."]}}